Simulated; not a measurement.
{"property": "binding energies and charge levels of a defect pair", "host": "zinc-blende CdTe", "formula": "CdTe", "space_group": "F-43m", "defect": "Cl on a site of Te next to a vacancy of Cd", "symbol": "Cl_Te–v_Cd", "method": "The defects' values and the gaps are calculated by DFT, and not measured. The main ones are the hybrid HSE06's, with r²SCAN's beside them where those were obtained. The program is the DFT code, a plane-wave PAW code, at 420 eV, with one mean-value k-point in each supercell. In every functional the cell is held at r²SCAN's lattice, and the host's sites and the distances between them are r²SCAN's. At each charge r²SCAN relaxed many starts in the small cell (sites, bonds made or broken, spins and random moves), and the best of those in the main cell. HSE06 then relaxed the best few at the charges that might be stable, with further starts where a carrier might settle on one atom. Charged cells have Kumagai and Oba's correction (Phys. Rev. B 89, 195205), by our own code, with the static permittivity. Band edges are the perfect crystal's in the same functional, a hybrid's from a coarse mesh plus r²SCAN's change to a fine one, and they aren't shifted to the measured gap. As a check of the size, r²SCAN's lowest structures were relaxed again in the large cell. There is no spin–orbit coupling, dispersion term or vibrational energy. Each run's spin is collinear and fixed. Open shells with no net spin were tried only on dangling bonds in a covalent crystal, or where some moments had turned over by themselves. Holes on separate anions were mostly tried only with parallel spins, so their net spin is undecided.", "known_error": "Against 60 measured levels of pairs, most of them in Si and none a deep one in an oxide, this method's HSE06 missed by 0.09 eV on average and by at most 0.42, so close levels or spins may be in the wrong order, and 14 of the 60 came out metastable or at or beyond a band's edge. Against 18 measured binding energies HSE06 missed by 0.21 eV on average and by at most 0.74, nearly always binding too strongly. Other functionals' values weren't checked against measurements. Levels in wide-gap oxides and nitrides are probably less sure, since they move with the share of exact exchange. The large cell moved about 95% of r²SCAN's levels and bindings by 0.09 eV or less, though it tends to move a layered host's further. Searching 61 defects again, with three times the random moves, found a lower state in HSE06 for 5 of them, by 0.2 to 0.5 eV, and at 7 of 183 stable charges.", "definitions": "The two parts are nearest neighbours of their kinds of site, and an interstitial lies beside its partner or on an atom beside it. A binding energy is the separate parts' energy less the pair's, so it's positive where they attract. At a fixed charge the parts share it in the cheapest way that their counted states allow, which may leave a hole (h⁺) or an electron (e⁻) to the crystal. At a given Fermi level each has its own stable charge, and electrons come and go at that level. A neutral defect is the lowest of its neutral state and its charged ones with their carriers given to the crystal, at the band's edge or self-trapped. Each charge has the lowest sites, shape and spin that were found for it, so a level may join states on unlike sites. Levels are thermodynamic. Stable charges, structures and unlabelled values are HSE06's. A level at or just beyond an edge is of a localised state, and may lie inside the real gap, above all where HSE06's is too narrow. Another functional's values are for the same charges, from its own valence band, and may lie outside its own gap. They're left out where no such state was obtained in it, or its lowest isn't counted. A state isn't counted if a carrier has over 30% of its weight spread on the far half of the atoms, so shallow, hydrogen-like levels are missing, and such a donor or acceptor shows as charged across the gap. Nor is one in which the host breaks down at an extreme charge, by joining its anions with more holes than the parts bring or by further atoms leaving their sites, though most that have a milder charge's shape do count, as do most pairs with v_O at +2. Such states weren't searched in full. A state's energy is its cell's less the perfect cell's, with its electrons exchanged at the valence band's top and no reservoir for its atoms. Its nearest atoms are in Å from its middle. An atom's moment is the spin in its share of the cell, which can be a neighbour's dangling bond's. A small v is a vacancy.", "notes_with_values_in_HSE06_unless_they_name_another_method": ["Some of these results are doubtful; see the notes after them."], "band_gap_eV": {"HSE06": 1.51, "r2SCAN": 1.17}, "binding_energies": {"at_fixed_charge": [{"reaction": "Cl_Te(+1) + v_Cd(0) → Cl_Te–v_Cd(+1)", "binding_eV": {"HSE06": 0.62}}, {"reaction": "Cl_Te(+1) + v_Cd(-2) → Cl_Te–v_Cd(-1)", "binding_eV": {"HSE06": 1.07, "r2SCAN": 1.02, "r2SCAN_in_the_large_cell": 1.02}}], "by_fermi_level_in_HSE06": [{"fermi_level": "the valence band's top", "reaction": "Cl_Te(+1) + v_Cd(0) → Cl_Te–v_Cd(+1)", "doubt": "Undecided, since in HSE06 it would move by -0.5 eV with the rearranged states that aren't counted.", "binding_eV": {"HSE06": 0.62}}, {"fermi_level": "mid-gap", "reaction": "Cl_Te(+1) + v_Cd(-2) → Cl_Te–v_Cd(-1)", "binding_eV": {"HSE06": 1.07}}, {"fermi_level": "the conduction band's bottom", "reaction": "Cl_Te(+1) + v_Cd(-2) → Cl_Te–v_Cd(-1)", "binding_eV": {"HSE06": 1.07}}], "between_neutral_defects_in_HSE06": {"binding_eV": {"HSE06": 1.69}, "with_their_carriers_in_the_crystal": ["Cl_Te(+1)"]}, "further_apart_in_r2SCAN": {"charge": -1, "about": "Some pairings beyond nearest neighbours, on the nearest pair's kinds of site, each relaxed once at its spin, with no search. A negative energy means that it's bound more strongly.", "pairings": [{"sites_apart_Å": 5.44, "energy_above_the_nearest_pair_eV": {"r2SCAN": 0.45}}]}}, "stable_charges_in_HSE06": [1, -1], "charge_transition_levels": [{"transition": "(+1/-1)", "above_valence_band_eV": {"HSE06": 0.32}, "below_conduction_band_in_HSE06_eV": 1.19}], "levels_of_metastable_charges_between": [{"transition": "(+1/0)", "above_valence_band_eV": {"HSE06": 0.44}, "below_conduction_band_in_HSE06_eV": 1.07}, {"transition": "(0/-1)", "above_valence_band_eV": {"HSE06": 0.2}, "below_conduction_band_in_HSE06_eV": 1.31}], "parts_alone": {"Cl_Te": {"stable_charges_in_HSE06": [1], "charge_transition_levels": []}, "v_Cd": {"stable_charges_in_HSE06": [0, -2], "charge_transition_levels": [{"transition": "(0/-2)", "above_valence_band_eV": {"HSE06": 0.54, "r2SCAN": 0.23, "r2SCAN_in_the_large_cell": 0.22}, "below_conduction_band_in_HSE06_eV": 0.97}], "levels_of_metastable_charges_between": [{"transition": "(0/-1)", "above_valence_band_eV": {"HSE06": 0.65, "r2SCAN": 0.14, "r2SCAN_in_the_large_cell": 0.12}, "below_conduction_band_in_HSE06_eV": 0.87}, {"transition": "(-1/-2)", "above_valence_band_eV": {"HSE06": 0.44, "r2SCAN": 0.32, "r2SCAN_in_the_large_cell": 0.32}, "below_conduction_band_in_HSE06_eV": 1.07}]}}, "states": [{"method": "HSE06", "charge": 1, "stable_for_fermi_levels_eV": [0.0, 0.32], "net_spin_μB": 0, "structure": "One Cl lies 0.49 Å from a 4-fold site of Te, with 3 Cd at 2.72 to 2.76 Å. A 4-fold site of Cd is empty, 3.33 Å from the Cl. Of the host's other atoms, these have drawn together: Te–Te from 4.64 to 2.78 Å. Of the host's other atoms, these have drawn apart: Cd–Te from 2.84 to 4.24 Å and Cd–Te from 2.84 to 4.24 Å.", "energy_eV": {"HSE06": 14163.519}, "of_which_Kumagai_Oba_correction_eV": 0.002, "nearest_atoms": ["Cl -0.96 0.97 -0.96", "Te -0.03 -2.66 1.94", "Te 1.94 -2.66 -0.03", "Te 2.45 0.53 2.45", "Cd -2.31 2.41 0.91", "Cd 0.91 2.41 -2.31", "Cd -2.38 -0.94 -2.38"], "next_state_found": {"method": "HSE06", "higher_by_eV": {"HSE06": 0.27}, "net_spin_μB": 0, "structure": "One Cl lies 0.50 Å from a 4-fold site of Te, with 3 Cd at 2.71 to 2.77 Å. A 4-fold site of Cd is empty, 3.34 Å from the Cl. Of the host's other atoms, these have drawn together: Te–Te from 4.64 to 2.79 Å. Of the host's other atoms, these have drawn apart: Te–Cd from 2.84 to 4.46 Å."}}, {"method": "HSE06", "charge": 0, "stable_for_fermi_levels_eV": null, "net_spin_μB": 1, "structure": "One Cl lies 0.49 Å from a 4-fold site of Te, with 3 Cd at 2.74 to 2.75 Å. A 4-fold site of Cd is empty, 3.33 Å from the Cl. Its largest moments, in μB, are 0.55 on Te.", "energy_eV": {"HSE06": 14163.959}, "of_which_Kumagai_Oba_correction_eV": 0}, {"method": "HSE06", "charge": -1, "stable_for_fermi_levels_eV": [0.32, 1.51], "net_spin_μB": 0, "structure": "One Cl lies 0.50 Å from a 4-fold site of Te, with 3 Cd at 2.74 to 2.75 Å. A 4-fold site of Cd is empty, 3.34 Å from the Cl.", "energy_eV": {"HSE06": 14164.157}, "of_which_Kumagai_Oba_correction_eV": 0.178, "nearest_atoms": ["Cl 0.97 -0.96 -0.96", "Te -2.44 2.44 -0.49", "Te -2.44 -0.50 2.44", "Te 0.49 2.44 2.44", "Cd 2.35 0.96 -2.35", "Cd 2.35 -2.35 0.96", "Cd -0.96 -2.35 -2.35"]}], "search": {"charges_tried": [-3, -2, -1, 0, 1, 2, 3], "r2SCAN_relaxations_in_the_small_cell": 360, "r2SCAN_relaxations_in_the_main_cell": 35, "HSE06_relaxations": 10}, "host_crystal": {"lattice": "relaxed in r²SCAN", "primitive_cell_Å": ["3.2787 -3.2787 0.0000", "-3.2787 0.0000 -3.2787", "3.2787 3.2787 0.0000"], "atoms_Å": ["Cd 0.0000 0.0000 0.0000", "Te 1.6394 -1.6394 -1.6393"], "static_permittivity_in_r2SCAN_xx_yy_zz": [10.7, 10.7, 10.7], "supercells": {"small": {"atoms": 64, "nearest_image_Å": 13.1}, "main": {"atoms": 216, "nearest_image_Å": 19.7, "matrix": [[-3, -6, -3], [-3, 0, 3], [-3, 0, -3]], "k_point": [0.23, -0.23, -0.25]}, "large": {"atoms": 304, "nearest_image_Å": 24.1}}}, "notes_on_the_results": {"notes_with_values_in_HSE06_unless_they_name_another_method": ["v_Cd(+2) has a state in which atoms of the host have joined or left their sites to take the further holes, which isn't counted. It would lie under the less positive charges for a Fermi level below 0.26 eV."]}, "run_times": ["search of many r²SCAN relaxations, four at a time, in the small cell, 12 runs (63 to 64 atoms): 2,561 to 5,598 s each on 16 vCPUs (AMD EPYC).", "r²SCAN relaxation, in the main cell, 37 runs: 7 to 43 s each on one H100.", "HSE06 band edges, in the primitive cell (2 atoms): 16 s on 32 vCPUs (AMD EPYC).", "r²SCAN band edges, in the primitive cell, 2 runs (2 atoms): 8 to 29 s each on 32 vCPUs (AMD EPYC).", "HSE06 relaxation, in the main cell, 11 runs: 29 to 164 s each on one H100.", "r²SCAN relaxation, in the large cell, 3 runs: 12 to 36 s each on one H100."]}